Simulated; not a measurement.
{"formula": "ScMgIn6", "space_group": "P4/mmm", "property": "Bader charges", "method": {"name": "r²SCAN, with Bader's analysis of the density", "program": "our DFT code", "known_error": "In our tests on over 100 crystals, our DFT code's and VASP's mean charges of an element differed by 0.01 e in the median, and by about 0.3 e at most, in perchlorates, where our DFT code's match a calculation with all the electrons."}, "notes": ["Sites are numbered by element in the order of the structure's list, and are given only where an element's atoms differ by 0.05 e or more.", "A Bader charge is not an oxidation state: in a salt it's usually smaller, and in an alloy it also counts how the atoms share the space.", "Our own script averages the atoms' charges, and gives any maximum of the density on a bond between two like atoms of a non-metal or metalloid to those atoms.", "Electrons between the atoms, as in an electride, count as an atom's unless the density has a maximum there."], "values": {"mean_charges_e": {"Sc": 1.39, "Mg": 1.49, "In": -0.48}, "charges_of_unlike_sites_e": {"In1": -0.42, "In2": -0.51}, "mean_basin_volumes_Å3": {"Sc": 13.7, "Mg": 7.8, "In": 27.6}}, "structure": {"cell": {"a": 6.479, "c": 4.457}, "sites": [["Sc", "1a", 0, 0, 0], ["Mg", "1c", 0.5, 0.5, 0], ["In", "2f", 0, 0.5, 0], ["In", "4k", 0.2506, 0.2506, 0.5]], "relaxed_in": "r²SCAN", "starting_structure": "a calculated one from the Alexandria database"}, "ground_state": {"method": "r²SCAN", "program": "our DFT code", "energy_above_hull_meV_per_atom": 41, "magnetic_order": "none"}, "run_times": {"this_property": ["Our DFT code, r²SCAN single point with Bader charges (8 atoms, 448 k-points): 19 s on 4 vCPUs (AMD EPYC)."]}}